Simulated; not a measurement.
{"formula": "La6PtAs2S3", "space_group": "C2/m", "property": "magnetic moments under pressure", "method": {"name": "r²SCAN+rVV10, from cells of slightly less and more volume with the shape and atoms relaxed, at 0 K", "program": "dft", "known_error": "In our tests of r²SCAN on three strongly magnetic metals, the net moment's fall with pressure was within 12% of the measured one in two of them, but three times too small in YFe₂, and in 29 crystals whose d ln m/d ln V was 1 or more, another meta-GGA found no magnetic order in half, and typically differed by a factor of two in the rest."}, "notes": ["The values leave out spin–orbit coupling."], "caution": "The crystal's structure or ground state is in some doubt; see the notes after the results.", "structure": {"cell": {"a": 18.528, "b": 4.225, "c": 8.532, "beta": 102.96}, "sites": [["La", "4i", 0.1672, 0, 0.0831], ["La", "4i", 0.1663, 0, 0.5849], ["La", "4i", 0.4991, 0, 0.2469], ["Pt", "2a", 0, 0, 0], ["As", "4i", 0.3337, 0, 0.666], ["S", "2c", 0, 0, 0.5], ["S", "4i", 0.3316, 0, 0.1655]], "relaxed_in": "r²SCAN+rVV10", "starting_structure": "a calculated one from the Alexandria database"}, "values": {"log_moment_slope_with_log_volume": null, "hydrostatic_bulk_modulus_GPa": null}, "ground_state": {"method": "r²SCAN+rVV10", "program": "dft", "energy_above_hull_meV_per_atom": 50, "magnetic_order": "ferromagnetic", "kind_of_order_is_decided_in_this_method": false}, "notes_on_the_results": {"notes": ["Under pressure the cell's shape doesn't follow smoothly, so the numbers that follow may be far off, and don't count as results. With 2% less and more volume (steps of 0.02 in ln V), and the shape and atoms relaxed, in the same magnetic order, the pressure changes by +1.57 and −1.44 GPa, which is a bulk modulus of 75.4 GPa. Each 1% of volume changes a by 0.42%, b by 0.27% and c by 0.29%, and the angles too. The moments are too weak for a slope, at 0.036 μB per atom. From the squeezed cell to the stretched one, the integral of the spin density's size is 0.000, 0.036 and 0.052 μB per atom.", "The remaining notes are on the crystal's structure and ground state.", "The magnetic order is undecided, since a rougher run with opposed spins, which are slight within the atomic spheres, ended near or below parallel spins and wasn't followed up. DFT often gives a metal weak moments that the real one lacks, so this one's may not be real."]}, "run_times": {"this_property": ["r²SCAN+rVV10 relaxation in a fixed cell, 13 runs (12 atoms, 288 k-points, spin-polarised): from 2.4 min (5 steps) to 5.6 min (6 steps) on 16 vCPUs, summing to 48 min."]}}